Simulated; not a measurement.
{"formula": "C5H9N2NaO6", "space_group": "P-1", "property": "phonon spectrum", "method": {"name": "harmonic phonons by finite displacements in r²SCAN+rVV10", "program": "The DFT code for the forces and phonopy 4.13 for the interpolation, with our own scripts for the force constants and sums", "known_error": "In our tests of r²SCAN on insulators without moments, the highest optical frequency at Γ, without any longitudinal shift, was typically 1.3% from the measured one (91 crystals) and the entropy at 298 K 1.2% (62), with nine in ten within about 6 and 4%, but one soft polar mode was 30% too low."}, "notes": ["The force constants are from frozen waves at 8 distinct wavevectors, on a superlattice that is at least 12 Å across.", "The LO–TO splitting is from Born charges and ε∞ found by perturbation theory with r²SCAN.", "The optical frequencies at Γ are without the shift of the longitudinal modes.", "The sums over the modes are given whether or not the crystal survives to each temperature, and leave out anharmonicity and thermal expansion.", "An instability between the calculated wavevectors could be missed, as could a weak one to a uniform strain.", "The Debye temperature is that of a Debye spectrum with the same mean frequency, and can lie far from the usual one, which rests on the sound waves.", "The dispersion's lines are in the reciprocal axes of the conventional cell, and run from Γ up to the wave that doubles the primitive cell. A point with * is interpolated, which is least sure for the lowest branches, and can make a real mode imaginary. At ζ = 0 the longitudinal modes have their shift for that direction. Only the lowest and the highest modes are listed, and … stands for the rest.", "Wavevectors q are in the reciprocal axes of the conventional cell.", "The remaining notes are on the crystal's structure and ground state.", "The gap in r²SCAN+rVV10 is typically 20 to 30% too narrow, by our tests."], "caution": "Some of these results are doubtful; see the notes after them.", "structure": {"cell": {"a": 6.319, "b": 6.742, "c": 10.869, "alpha": 74.98, "beta": 77.78, "gamma": 77.07}, "sites": [["Na", "2i", 0.2432, 0.0985, 0.4498], ["C", "2i", 0.2557, 0.35, 0.9231], ["C", "2i", 0.3006, 0.7751, 0.0858], ["C", "2i", 0.3329, 0.2779, 0.038], ["C", "2i", 0.404, 0.3618, 0.803], ["C", "2i", 0.4385, 0.7835, 0.9669], ["O", "2i", 0.0325, 0.9239, 0.3659], ["O", "2i", 0.0913, 0.4006, 0.3214], ["O", "2i", 0.1402, 0.8794, 0.863], ["O", "2i", 0.3373, 0.4336, 0.6953], ["O", "2i", 0.4747, 0.7681, 0.5003], ["O", "2i", 0.4645, 0.8866, 0.747], ["N", "2i", 0.3444, 0.854, 0.8526], ["N", "2i", 0.374, 0.7069, 0.197], ["H", "2i", 0.0373, -0.0054, 0.7076], ["H", "2i", 0.0621, 0.5313, 0.6822], ["H", "2i", 0.0818, 0.4039, 0.9198], ["H", "2i", 0.1248, 0.8295, 0.089], ["H", "2i", 0.1539, 0.828, 0.3286], ["H", "2i", 0.1758, 0.5123, 0.2988], ["H", "2i", 0.2251, 0.2723, 0.1305], ["H", "2i", 0.4272, 0.6588, 0.5724], ["H", "2i", 0.466, 0.3017, 0.5717]], "relaxed_in": "r²SCAN+rVV10", "starting_structure": "a measured one from the Crystallography Open Database"}, "values": {"has_imaginary_modes": null, "highest_frequency_cm-1": 3644, "optical_frequencies_at_gamma_cm-1": [51, 63, 65, 66, 73, 82, 84, 91, 91, 97, 100, 103, 118, 121, 123, 126, 136, 136, 151, 154, 162, 170, 173, 179, 194, 206, 208, 214, 222, 223, 224, 244, 250, 260, 260, 274, 280, 286, 292, 312, 312, 392, 394, 421, 425, 495, 497, 500, 508, 515, 516, 535, 548, 555, 566, 566, 580, 599, 628, 641, 647, 650, 651, 671, 682, 690, 693, 705, 710, 738, 743, 747, 747, 793, 793, 802, 813, 854, 855, 866, 872, 877, 877, 978, 978, 1015, 1018, 1025, 1026, 1135, 1137, 1177, 1179, 1253, 1258, 1304, 1324, 1356, 1361, 1404, 1406, 1441, 1451, 1484, 1498, 1527, 1546, 1571, 1573, 1621, 1622, 1638, 1660, 1662, 1685, 1696, 1713, 3154, 3155, 3165, 3166, 3193, 3194, 3406, 3408, 3436, 3438, 3510, 3515, 3566, 3571, 3580, 3584, 3628, 3629], "highest_longitudinal_frequency_at_gamma_cm-1": 3644, "frequencies_at_zone_boundary_cm-1": {"q = (1/2, 0, 0)": [2, 45, 52, 59, 65, 65, 70, 78, 79, 80, 88, 95, 102, 104, 106, 109, 121, 122, 127, 128, 135, 142, 143, 153, 169, 173, 189, 196, 198, 198, 213, 223, 226, 230, 238, 248, 263, 274, 279, 282, 290, 297, 305, 308, 393, 394, 426, 432, 486, 492, 511, 512, 523, 523, 543, 547, 555, 565, 568, 606, 618, 633, 637, 638, 651, 651, 668, 672, 680, 688, 712, 717, 741, 748, 757, 759, 774, 790, 793, 821, 852, 856, 863, 867, 874, 875, 981, 981, 1014, 1015, 1024, 1027, 1142, 1143, 1176, 1178, 1258, 1262, 1304, 1319, 1354, 1364, 1402, 1407, 1446, 1450, 1490, 1499, 1538, 1544, 1574, 1576, 1620, 1621, 1638, 1661, 1661, 1683, 1689, 1714, 3155, 3155, 3165, 3166, 3193, 3194, 3407, 3416, 3441, 3441, 3511, 3514, 3566, 3577, 3578, 3580, 3636, 3639], "q = (1/2, 0, 1/2)": [15, 52, 53, 60, 64, 65, 73, 75, 83, 84, 92, 92, 97, 101, 106, 110, 119, 120, 128, 129, 138, 143, 148, 153, 172, 173, 184, 191, 199, 207, 209, 215, 219, 227, 244, 252, 259, 267, 279, 284, 289, 300, 306, 307, 394, 394, 425, 432, 488, 490, 512, 514, 520, 522, 546, 547, 556, 566, 566, 604, 620, 634, 637, 639, 649, 652, 669, 670, 674, 692, 711, 720, 742, 748, 755, 761, 773, 792, 792, 821, 853, 854, 863, 867, 875, 875, 981, 981, 1014, 1015, 1024, 1026, 1143, 1144, 1176, 1178, 1258, 1261, 1302, 1324, 1354, 1364, 1402, 1406, 1447, 1459, 1490, 1498, 1534, 1540, 1575, 1578, 1618, 1626, 1638, 1661, 1661, 1684, 1688, 1714, 3155, 3155, 3165, 3166, 3193, 3194, 3407, 3415, 3435, 3447, 3510, 3515, 3566, 3574, 3575, 3589, 3633, 3642], "q = (0, 0, 1/2)": [16, 32, 33, 45, 65, 69, 70, 79, 82, 84, 93, 93, 94, 102, 104, 113, 120, 123, 129, 134, 142, 148, 155, 159, 172, 180, 187, 198, 202, 206, 209, 213, 223, 223, 245, 250, 265, 267, 275, 281, 284, 289, 311, 315, 394, 395, 422, 425, 495, 496, 498, 508, 519, 519, 535, 548, 555, 564, 567, 584, 598, 633, 640, 648, 652, 659, 678, 681, 690, 691, 703, 714, 741, 745, 745, 751, 790, 799, 800, 817, 853, 858, 866, 872, 877, 878, 978, 978, 1015, 1018, 1025, 1026, 1135, 1139, 1177, 1179, 1253, 1259, 1304, 1335, 1356, 1371, 1406, 1406, 1442, 1464, 1484, 1498, 1535, 1545, 1573, 1577, 1620, 1634, 1638, 1660, 1662, 1694, 1697, 1713, 3155, 3155, 3165, 3166, 3193, 3194, 3406, 3410, 3442, 3443, 3513, 3516, 3570, 3573, 3581, 3607, 3630, 3630], "q = (0, 1/2, 0)": [39, 41, 49, 54, 62, 65, 69, 78, 80, 87, 92, 96, 101, 101, 109, 115, 120, 123, 128, 136, 142, 151, 152, 164, 168, 177, 177, 200, 201, 203, 206, 216, 225, 226, 243, 253, 254, 266, 279, 280, 292, 294, 308, 308, 393, 394, 419, 426, 492, 494, 502, 507, 513, 516, 548, 557, 564, 567, 576, 589, 602, 619, 625, 640, 650, 650, 671, 678, 687, 695, 706, 716, 739, 745, 749, 750, 788, 794, 802, 810, 852, 857, 869, 872, 876, 878, 977, 979, 1014, 1019, 1025, 1026, 1135, 1138, 1177, 1178, 1255, 1257, 1314, 1321, 1357, 1358, 1405, 1406, 1446, 1449, 1489, 1494, 1532, 1540, 1572, 1572, 1620, 1622, 1641, 1664, 1671, 1682, 1689, 1710, 3154, 3155, 3165, 3166, 3193, 3194, 3404, 3414, 3436, 3440, 3511, 3519, 3565, 3575, 3582, 3589, 3628, 3631], "q = (0, 1/2, 1/2)": [40, 49, 51, 58, 64, 68, 72, 73, 81, 82, 91, 96, 96, 110, 112, 114, 120, 123, 131, 138, 144, 147, 152, 161, 169, 172, 181, 197, 202, 207, 211, 211, 217, 224, 236, 242, 272, 274, 279, 286, 288, 290, 304, 307, 394, 394, 419, 426, 492, 495, 502, 506, 513, 515, 549, 561, 564, 566, 578, 588, 602, 615, 631, 638, 650, 650, 675, 676, 685, 693, 710, 713, 743, 745, 746, 750, 786, 797, 798, 814, 853, 855, 870, 872, 877, 878, 977, 979, 1015, 1018, 1025, 1026, 1135, 1137, 1177, 1178, 1255, 1257, 1317, 1317, 1356, 1358, 1405, 1406, 1446, 1450, 1489, 1494, 1534, 1538, 1570, 1574, 1618, 1624, 1642, 1665, 1668, 1685, 1688, 1710, 3155, 3155, 3165, 3166, 3193, 3194, 3404, 3413, 3440, 3443, 3510, 3525, 3565, 3572, 3575, 3592, 3628, 3630], "q = (1/2, 1/2, 1/2)": [47, 52, 57, 62, 65, 71, 73, 81, 82, 87, 96, 97, 103, 104, 109, 111, 115, 118, 123, 130, 131, 148, 155, 160, 167, 171, 188, 190, 192, 199, 210, 213, 224, 229, 247, 254, 258, 266, 272, 280, 283, 288, 313, 318, 394, 394, 424, 435, 487, 491, 509, 509, 521, 522, 552, 560, 565, 574, 577, 600, 604, 623, 634, 636, 647, 654, 667, 674, 678, 685, 716, 717, 746, 746, 753, 756, 772, 790, 795, 818, 852, 856, 864, 867, 874, 875, 981, 981, 1013, 1015, 1025, 1026, 1142, 1144, 1177, 1177, 1258, 1260, 1310, 1319, 1358, 1359, 1404, 1404, 1447, 1449, 1492, 1495, 1532, 1538, 1574, 1574, 1619, 1620, 1643, 1664, 1665, 1685, 1687, 1708, 3154, 3155, 3165, 3166, 3193, 3194, 3406, 3409, 3435, 3452, 3511, 3516, 3564, 3574, 3577, 3581, 3635, 3637], "q = (1/2, 1/2, 0)": [50, 59, 59, 61, 70, 70, 77, 78, 80, 88, 94, 96, 97, 104, 107, 111, 114, 115, 122, 127, 139, 141, 156, 165, 165, 175, 180, 186, 199, 204, 214, 215, 220, 229, 242, 248, 266, 268, 274, 278, 284, 288, 313, 317, 393, 394, 425, 434, 486, 491, 507, 512, 519, 524, 551, 562, 565, 572, 576, 598, 609, 624, 633, 634, 647, 656, 663, 670, 676, 689, 714, 724, 745, 746, 752, 755, 771, 791, 794, 818, 854, 854, 864, 867, 873, 875, 981, 981, 1013, 1015, 1025, 1026, 1142, 1144, 1177, 1178, 1258, 1261, 1312, 1312, 1358, 1359, 1404, 1404, 1447, 1449, 1492, 1495, 1533, 1536, 1573, 1575, 1618, 1622, 1642, 1664, 1665, 1684, 1688, 1708, 3154, 3155, 3165, 3166, 3193, 3194, 3407, 3409, 3437, 3446, 3510, 3517, 3563, 3574, 3577, 3583, 3633, 3640]}, "dispersion_cm-1": {"(ζ, 0, 0)": {"ζ = 0": [0, 0, 0, 51, 63, 65, 68, 73, 82, 85, 91, 92, 97, 100, 103, 118, 121, "…", 3576, 3580, 3586, 3629, 3640], "ζ = 1/4*": [11, 26, 54, 55, 62, 67, 71, 76, 80, 83, 86, 92, 95, 102, 106, "…", 3576, 3579, 3583, 3633, 3639], "ζ = 1/2": [2, 45, 53, 59, 65, 65, 70, 78, 79, 80, 88, 95, 102, 104, 106, "…", 3577, 3578, 3580, 3636, 3639]}, "(0, ζ, 0)": {"ζ = 0": [0, 0, 0, 51, 63, 65, 67, 73, 82, 84, 91, 92, 97, 100, 103, 118, 121, "…", 3580, 3582, 3590, 3629, 3630], "ζ = 1/4*": [17, 29, 47, 56, 61, 63, 69, 72, 78, 86, 90, 94, 99, 101, 107, "…", 3577, 3582, 3590, 3628, 3631], "ζ = 1/2": [39, 41, 49, 54, 62, 65, 69, 77, 81, 87, 92, 96, 101, 101, 109, 115, "…", 3575, 3582, 3589, 3628, 3631]}, "(0, 0, ζ)": {"ζ = 0": [0, 0, 0, 51, 63, 65, 66, 73, 82, 85, 91, 92, 97, 101, 103, 118, 121, "…", 3578, 3580, 3608, 3629, 3633], "ζ = 1/4*": [9, 18, 40, 42, 59, 65, 71, 75, 79, 89, 92, 94, 98, 100, 103, "…", 3576, 3581, 3608, 3629, 3632], "ζ = 1/2": [16, 32, 33, 45, 65, 69, 70, 79, 82, 84, 93, 93, 94, 102, 104, "…", 3570, 3573, 3581, 3607, 3630, 3630]}}, "density_of_states": {"bin_width_cm-1": 200, "percent_of_modes": [21, 13, 10, 14, 7, 6, 4, 7, 6, 0, 0, 0, 0, 0, 0, 4, 0, 7, 1]}, "mean_frequency_cm-1": 1033, "mean_frequency_by_element_cm-1": {"Na": 186, "C": 878, "O": 412, "N": 800, "H": 1680}, "debye_temperature_of_the_mean_frequency_K": 1982, "widest_gap_cm-1": 1440, "branch_groups": [{"branches": 44, "range_cm-1": [0, 318], "kinetic_energy_percent": {"O": 58, "C": 16, "Na": 14}}, {"branches": 2, "range_cm-1": [392, 395], "kinetic_energy_percent": {"O": 61, "C": 20, "N": 16}}, {"branches": 2, "range_cm-1": [419, 435], "kinetic_energy_percent": {"C": 49, "H": 28, "N": 21}}, {"branches": 6, "range_cm-1": [486, 524], "kinetic_energy_percent": {"H": 42, "C": 26, "O": 22, "N": 10}}, {"branches": 16, "range_cm-1": [535, 695], "kinetic_energy_percent": {"H": 63, "C": 18, "O": 13}}, {"branches": 6, "range_cm-1": [703, 761], "kinetic_energy_percent": {"H": 62, "N": 22}}, {"branches": 3, "range_cm-1": [771, 802], "kinetic_energy_percent": {"H": 45, "C": 38, "N": 14}}, {"branches": 1, "range_cm-1": [810, 821], "kinetic_energy_percent": {"H": 81}}, {"branches": 6, "range_cm-1": [852, 879], "kinetic_energy_percent": {"C": 35, "O": 27, "H": 23, "N": 14}}, {"branches": 2, "range_cm-1": [977, 981], "kinetic_energy_percent": {"H": 67, "C": 32}}, {"branches": 4, "range_cm-1": [1013, 1027], "kinetic_energy_percent": {"H": 52, "C": 38}}, {"branches": 2, "range_cm-1": [1135, 1144], "kinetic_energy_percent": {"H": 72, "C": 23}}, {"branches": 2, "range_cm-1": [1176, 1179], "kinetic_energy_percent": {"C": 55, "H": 23, "O": 20}}, {"branches": 2, "range_cm-1": [1253, 1262], "kinetic_energy_percent": {"C": 60, "H": 34}}, {"branches": 2, "range_cm-1": [1302, 1339], "kinetic_energy_percent": {"N": 42, "H": 22, "O": 19, "C": 17}}, {"branches": 2, "range_cm-1": [1354, 1379], "kinetic_energy_percent": {"H": 34, "C": 31, "N": 25, "O": 10}}, {"branches": 2, "range_cm-1": [1402, 1407], "kinetic_energy_percent": {"C": 32, "H": 31, "N": 30}}, {"branches": 2, "range_cm-1": [1441, 1464], "kinetic_energy_percent": {"C": 45, "N": 26, "O": 18, "H": 11}}, {"branches": 2, "range_cm-1": [1484, 1499], "kinetic_energy_percent": {"C": 38, "N": 37, "O": 16}}, {"branches": 2, "range_cm-1": [1527, 1548], "kinetic_energy_percent": {"C": 68, "O": 15}}, {"branches": 2, "range_cm-1": [1570, 1578], "kinetic_energy_percent": {"C": 76}}, {"branches": 3, "range_cm-1": [1618, 1643], "kinetic_energy_percent": {"C": 52, "H": 39}}, {"branches": 2, "range_cm-1": [1660, 1671], "kinetic_energy_percent": {"H": 93}}, {"branches": 2, "range_cm-1": [1682, 1697], "kinetic_energy_percent": {"H": 91}}, {"branches": 1, "range_cm-1": [1708, 1714], "kinetic_energy_percent": {"H": 93}}, {"branches": 2, "range_cm-1": [3154, 3155], "kinetic_energy_percent": {"H": 91}}, {"branches": 2, "range_cm-1": [3165, 3166], "kinetic_energy_percent": {"H": 92}}, {"branches": 2, "range_cm-1": [3193, 3194], "kinetic_energy_percent": {"H": 92}}, {"branches": 2, "range_cm-1": [3404, 3426], "kinetic_energy_percent": {"H": 94}}, {"branches": 2, "range_cm-1": [3435, 3452], "kinetic_energy_percent": {"H": 94}}, {"branches": 2, "range_cm-1": [3509, 3525], "kinetic_energy_percent": {"H": 95}}, {"branches": 4, "range_cm-1": [3563, 3612], "kinetic_energy_percent": {"H": 94}}, {"branches": 2, "range_cm-1": [3628, 3644], "kinetic_energy_percent": {"H": 94}}], "zero_point_energy_meV_per_atom": 192.2, "vibrational_free_energy_meV_per_atom": {"50 K": 192, "100 K": 190, "200 K": 183, "298 K": 172, "600 K": 115, "1000 K": -1}, "vibrational_entropy_J_per_K_mol_atoms": {"50 K": 1.5, "100 K": 4.2, "200 K": 9.1, "298 K": 13.1, "600 K": 23.0, "1000 K": 32.5}, "isochoric_heat_capacity_J_per_K_mol_atoms": {"50 K": 2.6, "100 K": 5.3, "200 K": 8.8, "298 K": 11.5, "600 K": 16.8, "1000 K": 20.0}, "isochoric_specific_heat_at_298_K_J_per_g_K": 1.23, "mean_on_site_force_constant_N_per_m": {"Na": 59, "C": 797, "O": 473, "N": 741, "H": 256}, "rms_displacement_along_one_axis_at_298_K_Å": null, "rms_displacement_along_one_axis_at_0_K_Å": null, "rms_displacement_by_axis_at_298_K_Å": null}, "ground_state": {"method": "r²SCAN+rVV10", "program": "dft", "energy_above_hull_meV_per_atom": 273, "magnetic_order": "none"}, "notes_on_the_results": {"notes": ["The mode of 2 cm⁻¹ at q = (1/2, 0, 0) is within the calculation's noise of zero, and so might be imaginary.", "The zone's boundary is listed only where a wave doubles the cell. The softest mode there has 46% of its kinetic energy on O, 26% on C and 15% on N, and moves the atoms mostly along b. H moves furthest.", "A mode at Γ or on the zone's boundary is too soft, beside the calculation's noise, to be sure of its frequency or that it's real, so the displacements are unsettled and may be far off, and the sums at 50 to 200 K are less sure than the rest.", "The remaining notes are on the crystal's structure and ground state.", "Its volume ends 6% smaller than in the measured structure from which it began. The calculation leaves out thermal and zero-point expansion."]}, "run_times": {"this_property": ["r²SCAN+rVV10 single point, 622 runs: from 15 s (46 atoms, 96 k-points) to 2.6 min (92 atoms, 48 k-points) on 16 vCPUs, summing to 9.6 h.", "r²SCAN DFPT permittivity and Born charges with their ground state (46 atoms, 40 k-points, further k-points of its own for the field's response): 31 s on 16 vCPUs (Intel Xeon).", "phonopy, phonon spectrum and thermal properties from given force constants (46 atoms): 27 s on 4 vCPUs (AMD EPYC).", "phonopy, phonon density of states from given force constants (46 atoms): 10 s on 4 vCPUs (AMD EPYC).", "phonopy, phonon dispersion from given force constants (46 atoms): 3 s on 4 vCPUs (AMD EPYC).", "Together these used 154 vCPU-hours."]}}